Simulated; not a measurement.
{"formula": "Mg6RhPt5", "space_group": "Cmmm", "property": "relaxed structure and formation energy", "method": {"name": "r²SCAN", "program": "our DFT code", "known_error": "On alloys and other crystals with few anions or none in our tests, it missed measured formation enthalpies by 0.05 eV per atom and volumes by 1.5% on average. Its competing phases and elements may have used any of our builds. Put on one zero, their energies agreed within 0.13 meV per atom in nine of ten, but about one magnetic run in fifty ended in another state."}, "notes": ["A learned potential took the relaxation's first steps, and DFT finished it. No distortion of lower symmetry was looked for, except any that an order of spins or orbitals brings, so the crystal may be unstable against one.", "The values with spin–orbit coupling rest on a further run, with no atom moved. All the others leave it out. In our tests on six compounds, our DFT code and VASP differed by 0.01 eV per atom on average in the coupling's effect on the formation energy.", "The hull is built from a list of measured and predicted phases of these elements, in the same method. Most of those were relaxed by a learned potential and then loosely by DFT, which in a few left the potential's cell as it was.", "In our tests the cohesive energies of 22 transition metals missed by 0.4 eV per atom on average, and a compound carries its elements' errors in proportion.", "The states at the Fermi level are averaged over about 0.1 eV.", "A label such as Mg1 counts that element's sites, in the structure's order.", "The formation energy is relative to hcp Mg, fcc Rh and fcc Pt.", "Our list of phases has no other structure of this formula, so none was compared."], "values": {"formation_energy_eV_per_atom": -0.847, "energy_above_hull_meV_per_atom": 8, "cohesive_energy_eV_per_atom": 4.52, "band_gap_eV": 0.0, "states_at_fermi_level_per_eV_per_atom": 0.23, "unenhanced_sommerfeld_coefficient_mJ_per_K2_per_mol_of_atoms": 0.53, "density_g_per_cm3": 11.09, "volume_Å3_per_atom": 15.27, "magnetic_order": "none", "formation_energy_with_spin_orbit_eV_per_atom": -0.813, "band_gap_with_spin_orbit_eV": 0.0, "states_at_fermi_level_with_spin_orbit_per_eV_per_atom": 0.23, "dimensions_of_bonding": 3, "is_polar": false, "nearest_neighbours_Å": {"Mg–Rh": 2.69, "Mg–Pt": 2.7}, "neighbours": {"Mg1": "2 Rh at 2.69 Å, 6 Pt (2 at 2.70 and 4 at 2.73 Å) and 4 Mg at 3.04 Å", "Mg2": "1 Rh at 2.69 Å, 7 Pt (2 at 2.70, 2 at 2.71 and 3 at 2.72 Å) and 4 Mg (2 at 3.04 and 2 at 3.07 Å)", "Rh": "8 Mg at 2.69 Å and 4 Pt at 3.05 Å", "Pt1": "8 Mg (4 at 2.71 and 4 at 2.73 Å) and 4 Pt at 3.06 Å", "Pt2": "8 Mg (6 at 2.70 and 2 at 2.71 Å), 2 Pt at 3.05 Å and 2 Rh at 3.05 Å", "Pt3": "8 Mg (6 at 2.72 and 2 at 2.73 Å) and 4 Pt (2 at 3.04 and 2 at 3.06 Å)"}, "lowest_mixture_of_other_formulas": [{"formula": "MgPt", "space_group": "P4/mmm", "share_of_atoms": 0.5, "formation_energy_eV_per_atom": -0.912, "structure_is_by_analogy": true}, {"formula": "Mg3RhPt2", "space_group": "P-3m1", "share_of_atoms": 0.5, "formation_energy_eV_per_atom": -0.799, "structure_is_by_analogy": true}], "energy_above_that_mixture_meV_per_atom": 8}, "structure": {"cell": {"a": 4.314, "b": 12.94, "c": 6.566}, "sites": [["Mg", "4k", 0, 0, 0.2461], ["Mg", "8n", 0, 0.3342, 0.2473], ["Rh", "2b", 0.5, 0, 0], ["Pt", "2c", 0.5, 0, 0.5], ["Pt", "4i", 0, 0.1668, 0], ["Pt", "4j", 0, 0.1674, 0.5]], "relaxed_in": "r²SCAN", "before_relaxation": {"source": "a calculated one from the Alexandria database", "space_group": "Cmmm", "cell": {"a": 4.312, "b": 12.932, "c": 6.762}, "sites": [["Mg", "4k", 0, 0, 0.2464], ["Mg", "8n", 0, 0.3342, 0.2476], ["Rh", "2b", 0.5, 0, 0], ["Pt", "2c", 0.5, 0, 0.5], ["Pt", "4i", 0, 0.1667, 0], ["Pt", "4j", 0, 0.1672, 0.5]]}}, "notes_on_the_results": {"notes": ["The relaxed crystal is itself among the listed phases, one from Alexandria.", "No lower state came from starting with parallel or opposed spins."]}, "run_times": {"relaxation_and_ground_state": ["The learned potential PET-MAD, first guess at the structure, which DFT may not use (12 atoms): 13 s on 4 vCPUs (AMD EPYC).", "Our DFT code, r²SCAN single point, 6 runs (12 atoms): from 26 s (48 k-points, spin-polarised) to 59 s (480 k-points) on 4 vCPUs (Intel Xeon), summing to 3.7 min.", "Our DFT code, r²SCAN single point, 4 runs (24 atoms, 96 k-points, spin-polarised, light settings): 25 to 43 s each on 16 vCPUs (Intel Xeon), summing to 2.3 min.", "Our DFT code, r²SCAN relaxation, 2 runs (12 atoms): 17 s (192 k-points, 7 steps) and 30 s (480 k-points, 5 steps) on 16 vCPUs (Intel Xeon).", "Our DFT code, r²SCAN single point with band energies (12 atoms, 240 k-points, bands at 214 k-points): 12 s on 16 vCPUs (Intel Xeon).", "Our DFT code, r²SCAN single point with density of states (12 atoms, 144 k-points, 1,152-point k-mesh for the density of states): 34 s on 16 vCPUs (Intel Xeon).", "Our DFT code, r²SCAN+SOC single point with density of states (12 atoms, 144 k-points, 1,152-point k-mesh for the density of states): 47 s on 16 vCPUs (Intel Xeon).", "Together these used 90 vCPU-minutes."]}}